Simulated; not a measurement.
{"formula": "In2O3", "space_group": "Pnma", "property": "Seebeck coefficient against doping and temperature", "of": {"carriers": "holes"}, "method": {"name": "Boltzmann equation at a constant relaxation time, on r²SCAN's bands with spin–orbit coupling", "program": "The DFT code and BoltzTraP2 26.3.1", "known_error": "In our tests on 18 doped crystals with gaps under 1 eV in r²SCAN, it missed 76 measured coefficients by 24 μV/K in the median, and nine in ten by under 100. Our checks add no k-points between the lines that a note describes, so a value can occasionally be off by several times what they show, above all where many bands cross near an edge, as in a supercell."}, "notes": ["Each mass is that of one parabolic band with as many holes and the same conductivity or Seebeck coefficient. Those are of the holes alone, and count the undoped crystal's own among them.", "The values without an axis are for grains of all orientations side by side.", "While one sign of carrier conducts, the coefficient depends on how the relaxation time changes with energy, and not on its length. The second set of values has scattering in proportion to the density of states, which in doped crystals missed measurements by more, nearly always falling short, and sometimes had the wrong sign.", "Doping only moves the Fermi level in the static crystal's bands, which is crude at 10²¹ per cm³. Phonon drag and polarons are left out, and whether the crystal can be so doped or so heated isn't calculated.", "The remaining notes are on the crystal's structure and ground state.", "The gap of an oxide of Zn, Cd, In or tetravalent Sn in r²SCAN is often half the real one."], "caution": "Some of these results are doubtful; see the notes after them.", "structure": {"cell": {"a": 5.733, "b": 3.162, "c": 13.083}, "sites": [["In", "4c", 0.2022, 0.25, 0.1863], ["In", "4c", 0.2607, 0.25, 0.9465], ["O", "4c", 0.0181, 0.25, 0.4078], ["O", "4c", 0.1505, 0.25, 0.7766], ["O", "4c", 0.3802, 0.25, 0.5669]], "relaxed_in": "r²SCAN", "starting_structure": "a calculated one from the Open Quantum Materials Database"}, "values": {"net_doping_per_cm3": [1e+18, 1e+19, 1e+20, 1e+21], "seebeck_coefficient_microvolt_per_K": {"300 K": [708, 510, 314, 139], "600 K": [811, 623, 426, 235], "900 K": [-385, 524, 485, 292]}, "seebeck_coefficient_with_scattering_by_density_of_states_microvolt_per_K": {"300 K": [627, 430, 237, 67], "600 K": [-304, 520, 347, 156], "900 K": [-470, -617, 73, 215]}, "seebeck_coefficient_by_axis_microvolt_per_K": {"a": {"300 K": [718, 520, 323, 140], "600 K": [806, 615, 417, 223], "900 K": [-322, 557, 466, 271]}, "b": {"300 K": [696, 498, 304, 132], "600 K": [818, 634, 438, 251], "900 K": [-415, 506, 512, 322]}, "c": {"300 K": [688, 490, 298, 146], "600 K": [null, null, null, null], "900 K": [-433, null, null, null]}}, "conductivity_over_relaxation_time_1e18_per_ohm_m_s": {"300 K": [0.01, 0.1, 1.0, 8.2], "600 K": [0.0051, 0.05, 0.5, 4.5], "900 K": [0.039, 0.037, 0.32, 3.1]}, "conductivity_over_relaxation_time_by_axis_1e18_per_ohm_m_s": {"a": {"300 K": [0.018, 0.18, 1.8, 15], "600 K": [0.009, 0.089, 0.88, 7.9], "900 K": [0.044, 0.059, 0.54, 5.0]}, "b": {"300 K": [0.0073, 0.073, 0.71, 5.4], "600 K": [0.0035, 0.035, 0.34, 3.1], "900 K": [0.038, 0.029, 0.25, 2.4]}, "c": {"300 K": [0.0056, 0.056, 0.53, 3.8], "600 K": [null, null, null, null], "900 K": [0.035, null, null, null]}}, "undoped_seebeck_coefficient_microvolt_per_K": {"600 K": -659, "900 K": -426}, "undoped_seebeck_coefficient_with_scattering_by_density_of_states_microvolt_per_K": {"600 K": -660, "900 K": -396}, "undoped_seebeck_coefficient_by_axis_microvolt_per_K": {"a": {"600 K": -626, "900 K": -410}, "b": {"600 K": -676, "900 K": -434}, "c": {"600 K": -681, "900 K": -436}}, "undoped_conductivity_over_relaxation_time_1e18_per_ohm_m_s": {"600 K": 0.0023, "900 K": 0.084}, "undoped_conductivity_over_relaxation_time_by_axis_1e18_per_ohm_m_s": {"a": {"600 K": 0.0025, "900 K": 0.092}, "b": {"600 K": 0.0022, "900 K": 0.083}, "c": {"600 K": 0.0021, "900 K": 0.078}}, "undoped_carriers_of_each_sign_per_cm3": {"600 K": 1.3e+16, "900 K": 5.1e+17}, "fermi_level_below_the_valence_band_top_eV": {"300 K": [-0.15, -0.09, -0.02, 0.05], "600 K": [-0.38, -0.26, -0.14, -0.02], "900 K": [-0.62, -0.46, -0.28, -0.1]}, "conductivity_mass_in_electron_masses": {"300 K": [2.7, 2.7, 2.8, 3.4], "600 K": [5.6, 5.6, 5.7, 6.3], "900 K": [8.6, 8.6, 8.7, 9.2]}, "seebeck_mass_in_electron_masses": {"300 K": [5.3, 5.3, 5.3, 5.5], "600 K": [6.4, 6.4, 6.4, 6.5], "900 K": [6.8, 6.8, 6.8, 6.8]}, "highest_power_factor_over_relaxation_time_1e10_W_per_m_K2_s": {"300 K": 16, "600 K": 25, "900 K": 26}, "doping_at_that_power_factor_per_cm3": {"300 K": 7e+20, "600 K": 1e+21, "900 K": 1e+21}, "seebeck_coefficient_at_that_power_factor_microvolt_per_K": {"300 K": 165, "600 K": 235, "900 K": 292}, "gap_of_these_bands_eV": 0.9}, "ground_state": {"method": "r²SCAN", "program": "dft", "energy_above_hull_meV_per_atom": 223, "magnetic_order": "none"}, "notes_on_the_results": {"notes": ["The undoped crystal's own electrons and holes change the coefficient by 10 μV/K or more up to 10¹⁸ per cm³ at 600 K and up to 10¹⁹ at 900 K, and the second set's often at heavier doping and lower temperature too. Those values, of which some even have their sign reversed, hang on the gap, and on giving electrons and holes the same relaxation time. r²SCAN usually makes a gap too narrow. HSE06 gives these bands a gap of 1.68 eV.", "The bands have a gap of 0.90 eV, against a gap of 0.90 eV without spin–orbit coupling.", "The sums count the calculated bands' states within 1.2 eV of the band edges, with BoltzTraP2's limit on the Fermi function's argument (fd._FD_XMAX) set to 60. For the second set, our script finds the mean squared velocity at each energy in bins of 0.005 meV, on up to eight randomly shifted k-meshes.", "BoltzTraP2 interpolated the bands from 473 k-points that symmetry leaves distinct, and misses further points near the edges by about 2 meV. The crystal's lattice planes lie up to 13.1 Å apart, so each k-point near a band edge was put on a line of 16 across the zone, at right angles to those planes. As a check, the sums were repeated with lines of half as many, and with a Fourier series that is smoother from one line to the next, each time with other random shifts. That changes the given tables of Seebeck coefficients and conductivities by 5% or less, with a coefficient's size taken as at least 86 μV/K and at most 500. Any that it changes by over 5%, or doesn't give, is null, as is an axis's coefficient wherever its conductivity is. So is any mass or power factor that rests on one, or itself changes by over 10%, or whose best doping isn't settled.", "The undoped values hang on the gap, and the coefficient above all on the assumption that electrons and holes have the same relaxation time. At 600 K they hold only for a perfect crystal, since a real one's defects can outnumber so few carriers. At 300 K so few carriers cross the gap that they aren't given.", "The highest power factor is sought among the dopings of 10¹⁷ to 10²¹ per cm³ that give the coefficient the carriers' own sign, and leave the Fermi level within 0.5 eV of the gap. At 600 and 900 K it is still rising at one of those limits.", "The remaining notes are on the crystal's structure and ground state.", "The crystal lies 223 meV per atom above another structure of this formula, a measured one (COD 2310009) in space group Ia-3."]}, "run_times": {"this_property": ["r²SCAN+SOC single point with band energies, 4 runs (20 atoms, 84 k-points): from 21 s (bands at 21 k-points) to 24 s (bands at 24 k-points) on 16 vCPUs (AMD EPYC), summing to 89 s.", "r²SCAN+SOC single point with band energies, 2 runs (20 atoms, 84 k-points): 62 s (bands at 184 k-points) and 2.6 min (bands at 185 k-points) on 16 vCPUs (Intel Xeon).", "BoltzTraP2, band interpolation and Boltzmann transport, 3 runs (20 atoms, 21 bands): from 44 s (288 irreducible k-points) to 63 s (473 irreducible k-points) on 4 vCPUs (AMD EPYC), summing to 2.6 min.", "Together these used 92 vCPU-minutes."]}}